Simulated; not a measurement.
{"formula": "Y2Zn2Se", "space_group": "R-3m", "property": "Bader charges", "method": {"name": "r²SCAN, with Bader's analysis of the density", "program": "our DFT code", "known_error": "In our tests on over 100 crystals, our DFT code's and VASP's mean charges of an element differed by 0.01 e in the median, and by about 0.3 e at most, in perchlorates, where our DFT code's match a calculation with all the electrons."}, "notes": ["A Bader charge is not an oxidation state: in a salt it's usually smaller, and in an alloy it also counts how the atoms share the space.", "Our own script averages the atoms' charges, and gives any maximum of the density on a bond between two like atoms of a non-metal or metalloid to those atoms.", "Electrons between the atoms, as in an electride, count as an atom's unless the density has a maximum there."], "values": {"mean_charges_e": {"Y": 1.72, "Zn": -0.93, "Se": -1.58}, "mean_basin_volumes_Å3": {"Y": 16.7, "Zn": 22.2, "Se": 32.8}}, "structure": {"cell": {"a": 4.104, "c": 22.748}, "sites": [["Y", "6c", 0, 0, 0.4099], ["Zn", "6c", 0, 0, 0.1716], ["Se", "3a", 0, 0, 0]], "relaxed_in": "r²SCAN", "starting_structure": "a calculated one from the Alexandria database"}, "ground_state": {"method": "r²SCAN", "program": "our DFT code", "energy_above_hull_meV_per_atom": 16, "magnetic_order": "none"}, "run_times": {"this_property": ["Our DFT code, r²SCAN single point with Bader charges (5 atoms, 864 k-points): 15 s on 4 vCPUs (AMD EPYC)."]}}